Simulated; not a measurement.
{"formula": "Ba6AsTe2Cl3", "space_group": "C2/m", "property": "electric field gradients and quadrupole couplings", "method": {"name": "r²SCAN+rVV10", "program": "dft", "known_error": "In our tests on 74 crystals, 83 quadrupole couplings of various elements lay typically 10% from the measured ones, and within 25% four times in five, though small ones can be far off."}, "notes": ["The gradients are for atoms at rest. Vzz is the tensor's principal value of largest size. A coupling is the size of eQVzz/h, for the isotope's tabulated quadrupole moment Q (Stone, IAEA, INDC(NDS)-0833, 2021). A site's number counts its element's sites in the structure's order.", "Spin–orbit coupling is left out, which can move the gradients at and beside Te. In our tests it moved some heavy elements' by next to nothing, and Bi's in Bi₂Se₃ by over half."], "caution": "Some of these results are doubtful; see the notes after them.", "structure": {"cell": {"a": 8.303, "b": 14.362, "c": 7.822, "beta": 110.72}, "sites": [["Ba", "4i", 0.2315, 0, 0.7477], ["Ba", "8j", 0.2426, 0.1581, 0.2534], ["As", "2a", 0, 0, 0], ["Te", "4g", 0, 0.3334, 0], ["Cl", "2d", 0, 0.5, 0.5], ["Cl", "4h", 0, 0.17, 0.5]], "relaxed_in": "r²SCAN+rVV10", "starting_structure": "a calculated one from the Alexandria database"}, "values": {"sites": {"Ba1": {"Vzz_1e21_V_per_m2": 4.33, "asymmetry": 0.53, "isotope": "137Ba", "quadrupole_coupling_size_MHz": 24.7, "highest_NQR_line_MHz": 12.9}, "Ba2": {"Vzz_1e21_V_per_m2": 3.96, "asymmetry": 0.57, "isotope": "137Ba", "quadrupole_coupling_size_MHz": 22.6, "highest_NQR_line_MHz": 11.9}, "As": {"Vzz_1e21_V_per_m2": 2.41, "asymmetry": 0.01, "isotope": "75As", "quadrupole_coupling_size_MHz": 18.1, "highest_NQR_line_MHz": 9.06}, "Te": {"Vzz_1e21_V_per_m2": 5.05, "asymmetry": 0.03}, "Cl1": {"Vzz_1e21_V_per_m2": -1.73, "asymmetry": 0.31, "Vzz_axis": "at 54° to its shortest bond (to Ba)", "isotope": "35Cl", "quadrupole_coupling_size_MHz": 3.41, "highest_NQR_line_MHz": 1.73}, "Cl2": {"Vzz_1e21_V_per_m2": -1.73, "asymmetry": 0.17, "Vzz_axis": "at 54° to its shortest bond (to Ba)", "isotope": "35Cl", "quadrupole_coupling_size_MHz": 3.41, "highest_NQR_line_MHz": 1.71}}}, "ground_state": {"method": "r²SCAN+rVV10", "program": "dft", "energy_above_hull_meV_per_atom": 18, "magnetic_order": "none"}, "notes_on_the_results": {"notes": ["By Löwdin's projections, Cl1's p orbital along the axis of Vzz holds 1.83 electrons, and the two across it 1.81 each on average; Cl2's p orbital along the axis of Vzz holds 1.83 electrons, and the two across it 1.81 each on average. These counts move charge from anions to cations, so they compare only between sites with like neighbours, and to about 0.03 electron. In our tests an imbalance of under 0.2 electron followed the gradient poorly.", "At Ba1, Ba2, As and Te, a coarser mesh of k-points may change the gradient by up to a quarter, or by 0.04 × 10²¹ V/m² where it is small."]}, "run_times": {"this_property": ["r²SCAN+rVV10 single point with electric field gradients, 2 runs (12 atoms): 26 s (252 k-points) and 36 s (8×8×8 k-mesh) on 16 vCPUs (Intel Xeon).", "r²SCAN+rVV10 single point (12 atoms, 252 k-points): 17 s on 16 vCPUs (AMD EPYC).", "Together these used 21 vCPU-minutes."]}}